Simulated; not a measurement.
{"material": "amorphous Ge₄₈Sb₇Se₃₀Te₁₅", "family": "selector and phase-change alloys", "design": {"base": "Ge", "second": "Te", "second_percent": 15, "third": "Se", "third_percent": 30, "fourth": "Sb", "fourth_percent": 7}, "nominal_atomic_percent": {"Ge": 48.0, "Sb": 7.0, "Se": 30.0, "Te": 15.0}, "method": "One cell of this glass, which learned potentials quenched from the melt and DFT then relaxed. One cell's values scatter about the glass's. The melts were cooled under a load, which was chosen to bring six trial glasses near their measured densities. So fast a quench leaves more disorder than a real glass has, and the composition may really crystallise or unmix. VASP then calculated the cells in r²SCAN+rVV10 at one k-point, without spin. A cell counts as relaxed if no force is over 0.15 eV/Å. A learned potential proposes how the ions follow a strain or a field, and directions in which it slides are pinned. That can leave one cell's modulus a fifth too high. The moduli are Voigt's averages, an upper bound. Neighbours are counted within 0.4 Å of the sum of their covalent radii but not across four-membered rings, and their means are over the atoms. The mean bond length averages each kind of bond's median. The formation energy is from the elements' crystals and molecules, whose runs had their own cutoff and k-meshes, with no correction. The electrons' responses are plain r²SCAN's. The spectrum is of independent electrons on a finer mesh, with the empty bands raised by HSE06's shift. Tauc's line is fitted where α is 100,000 to 400,000 per cm. The index is at 1550 nm, from that spectrum alone. The index leaves out the defects' absorption, below the Tauc gap or under 0.25 eV in r²SCAN. A nearly gapless cell's index can be a fifth from the others'.", "check_against_measurements": {"summary": "Against measurements on chalcogenide films and glasses, this method's mean error, and its root-mean-square error in a change, were: density 3% low and 4% (32 cases, and 1 with no value); Young's modulus 14% low and 20% (32 cases); index 7% high and 11% (18 cases); dielectric constant κ 4% high and 24% (8 cases, and 2 with no value); Tauc gap 22% low and 29% (27 cases). Over amorphous materials of all sorts, they were 1% high and 2% for 50 bond lengths, and 1% high and 13% for 53 coordination numbers. Between like materials the Tauc gap did no better than predicting no change. There were too few cases to judge dielectric constant κ. No formation energy or thermal conductivity was compared.", "properties": {"density": {"bar": "met", "least_change_taken_as_resolved": "10%"}, "Young's modulus": {"bar": "missed, with an error in a change of 20%, against a bar of 13% and 44% for predicting no change", "least_change_taken_as_resolved": "22%"}, "refractive index": {"bar": "missed, with an error in a change of 11%, against a bar of 3.5% and 22% for predicting no change", "least_change_taken_as_resolved": "13%"}, "mean bond length": {"bar": "missed, with an error in a change of 2.7% among films, against a bar of 2% and 22% for predicting no change", "least_change_taken_as_resolved": "4%"}, "mean coordination number": {"bar": "missed, with an error in a change of 13% (15% among films), against a bar of 10% and 69% for predicting no change", "least_change_taken_as_resolved": "17%"}}, "failed": {"Tauc gap, between like materials": "an error in a change of 29%, against a bar of 9% and 24% for predicting no change"}}, "atoms_in_the_cell": {"Ge": 48, "Sb": 8, "Se": 30, "Te": 15}, "density_g_per_cm3": 5.115, "youngs_modulus_gpa": 32.614, "mean_coordination": 3.05, "mean_bond_length_angstrom": 2.578, "formation_energy_ev_per_atom": -0.032, "static_dielectric_constant": 22.525, "refractive_index": 4.972, "bulk_modulus_gpa": 24.996, "shear_modulus_gpa": 12.715, "electronic_dielectric_constant": 15.625, "hse06_gap_between_levels_at_gamma_ev": 0.68, "failures": [], "structure_from_the_learned_potential": {"cubic_cell_side_angstrom": 14.11, "positions_angstrom": {"Ge": [[10.925, 10.204, 4.478], [10.367, 1.643, 4.296], [12.852, 7.26, 4.338], [4.476, 5.468, 9.161], [5.487, 10.954, 2.128], [1.035, 4.427, 2.653], [11.997, 3.363, 10.453], [8.183, 3.109, 1.175], [11.53, 13.849, 3.139], [6.077, 12.911, 12.277], [8.033, 1.12, 4.722], [10.572, 10.147, 6.984], [4.979, 0.674, 11.055], [5.63, 8.767, 0.929], [7.49, 2.508, 6.654], [1.729, 7.204, 6.508], [6.98, 5.38, 0.735], [10.187, 7.578, 7.322], [9.161, 1.899, 13.208], [3.029, 9.09, 8.859], [2.494, 2.765, 12.914], [0.983, 1.869, 5.664], [12.916, 9.1, 12.651], [11.982, 1.315, 1.105], [3.882, 12.861, 7.312], [3.884, 13.421, 0.557], [13.129, 10.663, 3.447], [5.978, 8.331, 12.409], [5.302, 10.366, 9.233], [11.119, 0.127, 9.82], [5.044, 2.66, 6.715], [9.215, 7.856, 13.849], [11.375, 2.212, 6.591], [8.333, 2.765, 8.965], [13.344, 11.139, 1.006], [8.682, 11.752, 6.985], [12.39, 10.822, 8.572], [0.005, 5.438, 12.397], [7.255, 12.041, 9.051], [8.96, 1.118, 10.82], [1.111, 7.319, 0.891], [8.607, 9.661, 10.229], [4.479, 4.957, 1.003], [8.018, 12.821, 4.86], [4.507, 4.546, 5.328], [0.695, 11.474, 8.228], [7.777, 6.229, 7.363], [1.447, 0.231, 2.759]], "Sb": [[4.029, 4.841, 12.166], [6.389, 1.744, 2.679], [13.15, 8.62, 9.912], [2.286, 12.608, 12.655], [5.661, 11.597, 4.749], [6.551, 13.098, 0.781], [9.602, 11.913, 2.901], [2.322, 0.884, 11.008]], "Se": [[5.765, 4.325, 3.32], [14.069, 2.183, 3.275], [10.32, 3.206, 2.405], [8.265, 12.879, 11.167], [2.079, 6.769, 8.923], [8.405, 4.511, 5.747], [11.041, 14.071, 7.417], [13.068, 1.279, 10.502], [10.659, 7.954, 3.762], [7.633, 6.243, 12.666], [0.272, 3.419, 13.615], [10.301, 14.099, 13.971], [0.874, 9.7, 13.978], [5.773, 0.054, 8.793], [13.689, 4.986, 10.099], [12.874, 5.206, 3.239], [7.312, 4.895, 9.418], [10.557, 3.722, 8.437], [6.581, 8.316, 9.684], [11.65, 12.015, 10.504], [1.61, 13.655, 8.108], [11.397, 10.559, 13.874], [0.464, 8.764, 3.541], [3.663, 3.192, 8.556], [1.912, 6.828, 12.552], [3.17, 11.721, 2.115], [13.472, 3.157, 6.973], [1.405, 10.335, 10.257], [8.01, 9.793, 12.748], [4.758, 10.994, 11.662]], "Te": [[7.684, 7.577, 2.13], [10.349, 7.535, 10.05], [0.081, 13.574, 0.391], [13.12, 7.091, 6.927], [5.152, 6.752, 6.513], [12.301, 6.782, 13.717], [1.911, 4.503, 5.324], [3.335, 1.868, 1.169], [10.591, 3.982, 12.535], [4.15, 0.666, 5.307], [6.112, 2.776, 12.065], [13.637, 12.942, 4.614], [7.18, 9.69, 6.167], [2.118, 10.087, 6.5], [3.729, 7.344, 2.094]]}}, "structure_relaxed_by_dft": {"cubic_cell_side_angstrom": 14.159, "positions_angstrom": {"Ge": [[10.922, 10.28, 4.522], [10.438, 1.67, 4.346], [12.89, 7.347, 4.352], [4.469, 5.529, 9.257], [5.587, 11.128, 2.053], [0.984, 4.502, 2.453], [11.918, 3.13, 10.568], [8.252, 3.189, 1.253], [11.51, 13.913, 3.123], [6.234, 13.096, 12.352], [8.101, 1.177, 4.805], [10.587, 10.182, 7.031], [5.065, 0.813, 11.204], [5.712, 8.901, 0.819], [7.594, 2.633, 6.689], [1.838, 7.101, 6.643], [6.983, 5.47, 0.839], [10.255, 7.598, 7.326], [8.811, 1.767, 13.299], [3.151, 8.856, 9.233], [2.433, 2.862, 12.989], [1.037, 1.837, 5.335], [12.867, 9.071, 12.699], [11.849, 1.244, 0.981], [4.019, 12.933, 7.382], [3.886, 13.616, 0.495], [13.122, 10.747, 3.455], [6.17, 8.214, 12.417], [5.328, 10.553, 9.342], [11.163, 14.064, 9.622], [5.129, 2.745, 6.819], [9.224, 8.046, 0.038], [11.551, 2.056, 6.585], [8.397, 2.715, 9.0], [13.367, 11.189, 0.987], [8.606, 11.729, 7.064], [12.548, 10.704, 8.495], [13.948, 5.403, 12.402], [7.188, 12.275, 9.086], [9.256, 1.102, 10.847], [1.083, 7.293, 0.835], [8.83, 9.691, 10.253], [4.425, 5.078, 0.904], [8.047, 12.916, 4.954], [4.496, 4.53, 5.333], [0.864, 11.309, 8.254], [7.816, 6.275, 7.294], [1.368, 0.279, 2.725]], "Sb": [[3.957, 4.961, 12.194], [6.428, 1.902, 2.836], [13.217, 8.56, 10.014], [2.361, 12.722, 12.631], [5.642, 11.77, 4.676], [6.562, 13.387, 0.812], [9.563, 11.958, 2.979], [2.399, 0.99, 11.023]], "Se": [[5.937, 4.428, 3.468], [13.999, 2.276, 3.023], [10.408, 3.228, 2.44], [8.347, 12.877, 11.143], [2.018, 6.536, 9.038], [8.592, 4.593, 5.731], [11.126, 13.932, 7.181], [13.063, 1.071, 10.509], [10.705, 8.029, 3.718], [7.89, 6.314, 12.864], [0.172, 3.434, 13.706], [10.086, 14.015, 0.013], [0.765, 9.688, 13.99], [5.81, 0.209, 8.873], [13.648, 4.742, 10.149], [12.92, 5.272, 3.283], [7.461, 4.923, 9.38], [10.67, 3.557, 8.392], [6.739, 8.501, 9.665], [11.82, 11.891, 10.424], [1.691, 13.529, 8.108], [11.457, 10.723, 13.799], [0.458, 8.912, 3.701], [3.706, 3.218, 8.645], [1.677, 6.856, 12.537], [3.209, 11.77, 1.935], [13.692, 2.866, 7.019], [1.436, 10.296, 10.395], [8.093, 9.837, 12.817], [4.867, 11.209, 11.81]], "Te": [[7.525, 7.666, 2.349], [10.46, 7.482, 10.076], [0.069, 13.609, 0.327], [13.033, 7.024, 6.927], [4.943, 6.82, 6.474], [12.039, 6.74, 13.639], [1.92, 4.442, 5.151], [3.332, 1.973, 1.208], [10.515, 3.776, 12.698], [4.21, 0.752, 5.436], [6.088, 2.979, 12.219], [13.636, 13.054, 4.585], [6.925, 9.79, 6.258], [2.502, 9.898, 6.751], [3.64, 7.532, 1.903]]}}, "run_times": ["melt and quench on a learned NEP in LAMMPS, and an anneal on PET-MAD-S 1.6, 6 runs (99 to 101 atoms): 1,143 to 1,308 s each on 4 vCPUs (AMD EPYC).", "r²SCAN+rVV10 relaxation in VASP, 6 runs (99 to 101 atoms): 1,040 to 2,371 s each on 16 vCPUs (AMD EPYC).", "r²SCAN response to a field in VASP, with no result: 5,919 s on 16 vCPUs (AMD EPYC).", "r²SCAN+rVV10 elastic constants in VASP, 6 runs (99 to 101 atoms): 854 to 1,592 s each on 16 vCPUs (AMD EPYC).", "HSE06 levels in VASP, 4 runs (99 to 101 atoms): 176 to 378 s each on 16 vCPUs (AMD EPYC, Intel Xeon).", "r²SCAN optical spectrum in VASP, 4 runs (99 to 101 atoms): 588 to 652 s each on 16 vCPUs (AMD EPYC).", "r²SCAN response to a field in VASP, 3 runs (99 to 101 atoms): 2,261 to 6,665 s each on 16 vCPUs (AMD EPYC).", "r²SCAN+rVV10 force constants in VASP, 3 runs (99 to 101 atoms): 352 to 703 s each on 16 vCPUs (AMD EPYC, Intel Xeon)."]}